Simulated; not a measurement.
{"formula": "Li5Cu4P6", "space_group": "Immm", "property": "optical response and colour of a metal", "method": {"name": "r²SCAN", "program": "dft", "known_error": "In our tests on 21 metals, its reflectance near 633 nm missed the measured one by 4 percentage points in the median, but by 19 to 28 in copper, TiN and AuAl₂, and in an earlier test by 38 in VN."}, "notes": ["The spectrum is that of independent particles, without local fields or spin–orbit coupling. The free electrons' damping isn't calculated, but taken as 0.1 eV. The transitions between bands are smeared by 0.1 eV, and their lifetimes, which would smooth peaks and dips, are left out.", "A reflectance is a flat surface's at normal incidence, and the colour is that of its mirror reflection in daylight. They and ε are means over polarisations. The film is free-standing and has that mean ε, and the sunlight is AM1.5G. The sphere is far smaller than the wavelength, and a value for a range is a mean over photon energy. The dip is the lowest clear local minimum from 390 to 750 nm, and its place is only rough.", "r²SCAN puts the filled d bands of Cu too high, so any transitions from them begin too low, in a true metal by some tenths of an eV.", "The lowest plasmon is taken as the first energy at which ε₁ rises through zero with an ε₂ under 2, or under 5 if that zero is sharp. The strongest peak of energy loss can lie far higher. Over 8 eV ε₁ often grazes zero, so the plasmon can be many eV wide, and another zero could have counted. Its energy hasn't been tested against measurement."], "structure": {"cell": {"a": 3.851, "b": 8.664, "c": 12.643}, "sites": [["Li", "2a", 0, 0, 0], ["Li", "4h", 0, 0.1735, 0.5], ["Li", "4i", 0, 0, 0.2791], ["Cu", "8l", 0, 0.2674, 0.1736], ["P", "4j", 0.5, 0, 0.4144], ["P", "8l", 0, 0.3753, 0.3501]], "relaxed_in": "r²SCAN", "starting_structure": "a calculated one from the Materials Project"}, "values": {"unscreened_plasma_energy_of_free_electrons_eV": 4.04, "least_unscreened_plasma_energy_over_polarisations_eV": 3.68, "polarisation_of_plasmon_and_onset": "along a", "lowest_plasmon_eV": 18.01, "interband_onset_eV": null, "reflectance_percent": {"450 nm": 32, "550 nm": 23, "633 nm": 20, "650 nm": 20}, "permittivity_at_633_nm": {"ε1": 4.3, "ε2": 3.8}, "dip_in_reflectance": {"wavelength_nm": 630, "reflectance_percent": 20}, "interband_ε2": {"0.5 eV": 11, "0.75 eV": 9.2, "1 eV": 8.4, "1.25 eV": 6.6, "1.5 eV": 4.3, "2 eV": 3.5, "3 eV": 8.4, "5 eV": 9.9}, "colour_CIELAB": {"L*": 56, "a*": -1, "b*": -12, "C*": 12}, "sunlight_absorbed_by_an_opaque_piece_percent": 60, "daylight_through_a_10_nm_film_percent": 63, "width_of_hyperbolic_range_eV": 0.0, "absorption_of_a_small_sphere_in_water_um2_per_um3": {"400 to 700 nm": 9.5, "700 to 1350 nm": 17}, "mean_interband_ε2_from_800_to_2500_nm": 7.7}, "ground_state": {"method": "r²SCAN", "program": "dft", "energy_above_hull_meV_per_atom": 0, "magnetic_order": "none"}, "notes_on_the_results": {"notes": ["The free electrons' plasma energy is 4.04 eV (4.6 along a, 3.7 along b and 3.8 along c). The plasmon is given for light polarised along a, where the crystal conducts best. That polarisation's ε₁ first rises through zero at 1.61 eV, but with an ε₂ of 3.4 that is too damped to count as a plasmon. With such a loss a zero counts only if its width is under a fifth of its energy, and this one's width is 0.66 eV. The lowest zero that is sharp, or has little loss, is the plasmon at 18.01 eV.", "Up to 8 eV, the mean ε₂ of the transitions between bands has a local peak of 14 at 4.2 eV. For light polarised along a, the ε₂ of the transitions between bands is already over 1 at 0.3 eV, the lowest energy that is looked at, so no onset is given. A clear window, in which it stays under 1 just above the plasmon, is looked for only where the plasmon lies under 5 eV.", "At 633 nm, depending on the polarisation, it reflects 16% along a, 22% along b and 23% along c, a contrast of 7 points.", "Between 0.5 and 5 eV, a small sphere of it in water absorbs with its most prominent peak at 1.33 eV, where its cross-section for each volume is 25 μm² per μm³ and ε is −3.4 + 3.5i for the polarisation that absorbs most. By 5 eV that cross-section has risen further, to 49. The sphere's plasmon needs ε₁ near −3.5 and a small ε₂.", "From 4.21 eV to 5.95 eV, ε₁ is negative for one polarisation and positive for another, and that is the widest of several such stretches. But to count as hyperbolic it has to be larger in size than ε₂ in both, and no such range is 0.05 eV wide. Within that stretch it comes nearest at 4.63 eV, where ε is 5.4 + 11i along a, −5.6 + 11i along b and 2.9 + 11i along c."]}, "run_times": {"this_property": ["r²SCAN single point with independent-particle optics (15 atoms, 288 k-points, 72-point k-mesh for the optics, 128 bands, k·p interpolation between the k-points): 42 s on 4 vCPUs (AMD EPYC)."]}}